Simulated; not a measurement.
{"formula": "Bi4SiSe7", "space_group": "P-3m1", "property": "large polarons", "method": {"name": "r²SCAN+rVV10, by Fröhlich's model and Feynman's solution of it, from the band masses, the Born charges and the vibrations at Γ, with the response to a field in r²SCAN", "program": "dft", "known_error": "In our tests on six simple semiconductors and halides, the electrons' coupling lay within 20% of the value that follows from measurements in five (listed by Devreese, arXiv:cond-mat/0004497) and was half of it in CuCl (whose measured phonon we took from memory), and holes, edges of d or f bands and compounds of Pb, Bi or Po weren't tested."}, "notes": ["The values leave out spin–orbit coupling.", "The remaining notes are on the crystal's structure and ground state.", "The ground state's two gaps alone don't show whether spin–orbit coupling has inverted the bands.", "Without spin–orbit coupling, the gap in r²SCAN+rVV10 of a compound of Pb, Bi or Po can be far wider than the real one, as it is in PbTe and Bi₂Te₃.", "With spin–orbit coupling a gap in r²SCAN+rVV10 is usually too narrow, unless the bands are inverted, so it needn't be nearer the real one than the gap without."], "caution": "Some of these results are doubtful; see the notes after them.", "structure": {"cell": {"a": 4.093, "c": 22.798}, "sites": [["Bi", "2d", "1/3", "2/3", 0.152], ["Bi", "2d", "1/3", "2/3", 0.4143], ["Si", "1a", 0, 0, 0], ["Se", "1b", 0, 0, 0.5], ["Se", "2c", 0, 0, 0.2214], ["Se", "2d", "1/3", "2/3", 0.655], ["Se", "2d", "1/3", "2/3", 0.9355]], "relaxed_in": "r²SCAN+rVV10", "starting_structure": "a calculated one from the Alexandria database"}, "values": {"electron_frohlich_coupling": null, "electron_polaron_binding_meV": null, "electron_polaron_mass_m_e": null, "hole_frohlich_coupling": null, "hole_polaron_binding_meV": null, "hole_polaron_mass_m_e": null, "mean_longitudinal_polar_phonon_meV": null}, "ground_state": {"method": "r²SCAN+rVV10", "program": "dft", "energy_above_hull_meV_per_atom": 112, "magnetic_order": "none"}, "notes_on_the_results": {"notes": ["A vibration at Γ is imaginary, at 83i cm⁻¹, so the crystal would distort. That vibration's kinetic energy is 65% Si and 27% Se. The model can't be solved with that vibration. ε∞, which doesn't depend on the vibrations, is 18.75."]}, "run_times": {"this_property": ["r²SCAN+rVV10 finite-difference Γ-point phonons with their ground state (12 atoms, 144 k-points): 1.8 min on 16 vCPUs (AMD EPYC).", "r²SCAN DFPT permittivity and Born charges with their ground state (12 atoms, 144 k-points, 441-point k-mesh for the density and further k-points of its own for the field's response): 78 s on 16 vCPUs (AMD EPYC).", "r²SCAN+rVV10 single point with band energies, 5 runs (12 atoms, 144 k-points): from 9 s (bands at 32 k-points) to 20 s (bands at 197 k-points) on 16 vCPUs (AMD EPYC), summing to 62 s.", "r²SCAN+rVV10 single point with band energies (12 atoms, 144 k-points, bands at 1 k-point): 20 s on 4 vCPUs (AMD EPYC).", "Together these used 67 vCPU-minutes."]}}